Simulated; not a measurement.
{"formula": "Cu2P7", "space_group": "C2/m", "property": "point defect", "of": {"defect": "Se on P's site", "site": ["P", "8j", 0.1195, 0.3425, 0.1692]}, "method": {"name": "HSE06 supercell at one k-point, with the atoms held where r²SCAN left them after a search in PBEsol, and corrected for its size", "program": "VASP 6.6.1, with our DFT code for the band gap and the permittivities, and pydefect 0.10.1 for the correction"}, "notes": ["Only the nearest neighbours are listed, so longer bonds may be left out."], "caution": "Some of these results are doubtful; see the notes after them.", "values": {"host_band_gap_eV": 1.29, "stable_charges": [1, 0, -1], "transition_levels": [{"charges": "+1/0", "above_valence_band_eV": 0.5, "below_conduction_band_eV": 0.79}, {"charges": "0/-1", "above_valence_band_eV": 0.91, "below_conduction_band_eV": 0.37}]}, "structure": {"cell": {"a": 12.646, "b": 7.243, "c": 14.646, "beta": 107.51}, "sites": [["Cu", "4i", 0.0337, 0, 0.3557], ["Cu", "4i", 0.1562, 0, 0.9669], ["Cu", "4i", 0.2813, 0, 0.5732], ["Cu", "4i", 0.3809, 0, 0.2061], ["P", "4i", 0.1042, 0, 0.796], ["P", "4i", 0.2233, 0, 0.4074], ["P", "4i", 0.3462, 0, 0.0442], ["P", "4i", 0.472, 0, 0.6445], ["P", "8j", 0.0192, 0.2538, 0.5781], ["P", "8j", 0.0924, 0.2646, 0.0181], ["P", "8j", 0.1195, 0.3425, 0.1692], ["P", "8j", 0.2017, 0.2422, 0.6225], ["P", "8j", 0.2053, 0.2346, 0.7758]], "relaxed_in": "r²SCAN", "starting_structure": "a calculated one from the Materials Project"}, "ground_state": {"method": "r²SCAN", "program": "our DFT code", "energy_above_hull_meV_per_atom": 0, "magnetic_order": "none"}, "notes_on_the_results": {"notes": ["Charges from +1 to −1 were calculated, in a supercell of 108 atoms whose images lie 12.6 Å apart. There, at one mean-value k-point, away from Γ, VASP relaxed twelve defect structures with PBEsol, and then, with r²SCAN, the best at each charge that the defect held. A relaxation stops, often at its first step in the second functional, once it is predicted to gain under 4 meV more in the first or 8 meV in the second, and that gain is counted. One that runs out of steps may have up to 50 meV left. The size correction (after Kumagai and Oba) uses a static permittivity of 12.8 to 13.3 by axis. Of three sites it is on the one that is lowest at a charge of +1, by 0.32 and 0.38 eV in PBEsol. Its other charges were started only there, and on another site its levels may differ. Of the nine sites that P has, only three were calculated.", "VASP then ran HSE06 on three of the defect's structures and on the perfect cell, with the atoms held. Those are the states that were stable in r²SCAN or might become so, and the hybrid hasn't tested any other charge. The valence-band top is the perfect cell's highest level, moved by r²SCAN's step from its k-point to the true top, and the gap of 1.3 eV is HSE06's by our DFT code.", "As the Fermi level rises through the gap, the defect's charge goes from +1 to 0, then −1. (+1/0) lies 0.50 eV above the valence-band top and 0.79 eV below the conduction-band bottom. (0/−1) lies 0.91 eV above the valence-band top and 0.37 eV below the conduction-band bottom.", "Counting from the valence-band top, the study from r²SCAN's energies, in the same gap, has (+1/0) at 0.47 eV; (0/−1) at 0.98 eV.", "At a charge of +1, it has 3 P at 2.32 to 2.46 Å, where P had 3 P at 2.19 to 2.28 Å. At a charge of 0, with one unpaired electron and 50% of the atoms' spin on one P, it has 2 P at 2.27 Å, where P had 3 P at 2.19 to 2.28 Å (of which 1 P is now 3.22 Å away), and lies 0.4 Å off the site. At a charge of −1, it has 2 P at 2.28 Å, where P had 3 P at 2.19 to 2.28 Å (of which 1 P is now 3.61 Å away), and lies 0.8 Å off the site.", "The remaining notes are on the crystal's structure and ground state.", "At its size, the gap in r²SCAN is typically 20 to 40% too narrow, by our tests, and can be under half the real one."], "on_the_method": {"known_error": "Twenty donors' levels were 0.13 eV from measured ones on average, but the eight deeper than 0.1 eV were 0.3 off and the worst 1.2."}}, "run_times": {"this_property": ["Our DFT code, r²SCAN single point (36 atoms, 15 k-points): 27 s on 4 vCPUs (Intel Xeon Platinum 8223CL).", "Our DFT code, HSE06 single point with band energies (36 atoms, 30 k-points, bands at 1 k-point): 8.2 min on 32 vCPUs (Intel Xeon).", "Our DFT code, r²SCAN single point with band energies (36 atoms, 32 k-points, bands at 4 k-points): 19 s on 4 vCPUs (AMD EPYC 9R45).", "Our DFT code, r²SCAN DFPT Γ-point phonons, permittivity and Born charges with their ground state (36 atoms, 64 k-points, further k-points of its own for the field's response): 10 min on 16 vCPUs (Intel Xeon 6975P-C).", "pydefect, finite-size charge corrections, 13 runs: 2 to 3 s each on 4 vCPUs, summing to 30 s.", "Its runs, timed or not, include those on the perfect crystal, and the semilocal search for the defect's structures."]}}